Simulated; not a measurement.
{"material": "amorphous Si₇₇H₂₃ at 2.068 g/cm³", "family": "covalent amorphous films", "design": {"base": "Si", "second": "H", "second_percent": 23, "third": null, "third_percent": 0, "fourth": null, "fourth_percent": 0, "packing": 93}, "nominal_atomic_percent": {"H": 23.0, "Si": 77.0}, "method": "Learned potentials (NEPs) cooled 6 melts of about 122 atoms (starting temperature 2000 to 2200 K) at 19 to 79 K/ps, at the design's density. Of several coolings of each, the amorphous one of lowest energy was annealed by the learned potential PET-MAD. The amorphous ones were 6 from NEP89. r²SCAN+rVV10 then relaxed each glass's atoms at 0 K. Springs hindered gas molecules from forming while it was hot, and where there is Si they also hinder any O from bonding to C or H. The density is an input. So fast a quench leaves far more dangling bonds than a real film has, and the composition may really crystallise or unmix. VASP then calculated the cells in r²SCAN+rVV10 at one k-point, without spin. A cell counts as relaxed if no force is over 0.15 eV/Å. A learned potential proposes how the ions follow a strain or a field, and directions in which it slides are pinned. That can leave one cell's modulus a fifth too high. The moduli are Voigt's averages, an upper bound. Neighbours are counted within 0.4 Å of the sum of their covalent radii but not across four-membered rings, and their means are over the atoms other than hydrogen. The mean bond length averages each kind of bond's median, and leaves out bonds to hydrogen. The formation energy is from the elements' crystals and molecules, whose runs had their own cutoff and k-meshes, with no correction. The electrons' responses are plain r²SCAN's. The spectrum is of independent electrons on a finer mesh, with the empty bands raised by HSE06's shift. The index is at 633 nm, from ε∞ in a finite field, with that spectrum's dispersion. A defect's absorption can pull a cell's index below √ε∞.", "check_against_measurements": {"summary": "Against measurements on deposited films, at their measured densities, this method's mean error, and its root-mean-square error in a change, were: Young's modulus 15% high and 31% (9 cases, and 4 with no value); index 31% high and 76% (10 cases, and 7 with no value); dielectric constant κ 4% low and 23% (13 cases, and 1 with no value). Over amorphous materials of all sorts, they were 1% high and 2% for 50 bond lengths, and 1% high and 13% for 53 coordination numbers. The index did no better than predicting no change. No formation energy or thermal conductivity was compared.", "properties": {"Young's modulus": {"bar": "missed, with an error in a change of 31%, against a bar of 22% and 143% for predicting no change", "least_change_taken_as_resolved": "37%"}, "dielectric constant κ": {"bar": "missed, with an error in a change of 23%, against a bar of 15% and 40% for predicting no change", "least_change_taken_as_resolved": "27%"}, "mean bond length": {"bar": "missed, with an error in a change of 2.7% among films, against a bar of 2% and 22% for predicting no change", "least_change_taken_as_resolved": "4%"}, "mean coordination number": {"bar": "missed, with an error in a change of 13% (15% among films), against a bar of 10% and 69% for predicting no change", "least_change_taken_as_resolved": "17%"}}, "failed": {"refractive index": "an error in a change of 76%, against a bar of 3.5% and 18% for predicting no change"}}, "density_g_per_cm3": {"mean": 2.068, "standard_error": 0.0, "cells": 6}, "youngs_modulus_gpa": {"mean": 80.897, "standard_error": 1.896, "cells": 6}, "refractive_index": {"mean": 3.67, "standard_error": 0.023, "cells": 2}, "mean_coordination": {"mean": 3.977, "standard_error": 0.006, "cells": 6}, "mean_bond_length_angstrom": {"mean": 2.344, "standard_error": 0.003, "cells": 6}, "formation_energy_ev_per_atom": {"mean": 0.214, "standard_error": 0.003, "cells": 6}, "pressure_gpa": {"mean": 1.159, "standard_error": 0.289, "cells": 6}, "reuss_lower_bound_on_youngs_modulus_gpa": 77.082, "neighbours": {"H": {"Si": {"number": 1.006, "median_distance_angstrom": 1.493}}, "Si": {"H": {"number": 0.301, "median_distance_angstrom": 1.493}, "Si": {"number": 3.676, "median_distance_angstrom": 2.344}}}, "notes_on_the_results": {"remarks": ["Cell 1 gave no ions' response. The learned potential, which proposes the ions' moves, kept sliding into other minima.", "Cell 2 gave no response to a field. Its gap in r²SCAN is under 0.25 eV, which is too narrow for a finite field.", "Cell 4 gave no response to a field. Its gap in r²SCAN is under 0.25 eV, which is too narrow for a finite field.", "HSE06's highest filled and lowest empty levels at Γ, which may be a defect's, lie 0.61, 0.54, 0.84, 0.28 eV apart in the cells. It puts the six levels on each side of the gap 0.37 eV further apart, on average, than r²SCAN does.", "The cells' own indices are 3.694, 3.648.", "These cells' mean spectrum absorbs at the index's wavelength (α is about 80,000 cm⁻¹), so that figure is the real part."]}, "run_times": ["melt and quenches on learned NEPs in LAMMPS, and an anneal on PET-MAD-S 1.6, 6 runs (121 to 122 atoms): 4,184 to 5,518 s each on 4 vCPUs (AMD EPYC).", "r²SCAN+rVV10 relaxation in VASP, 6 runs (121 to 122 atoms): 327 to 1,004 s each on 16 vCPUs (AMD EPYC, Intel Xeon).", "r²SCAN response to a field in VASP, 2 runs (121 atoms): 948 to 1,074 s each on 16 vCPUs (AMD EPYC).", "r²SCAN+rVV10 force constants in VASP, with no result: 427 s on 16 vCPUs (AMD EPYC).", "r²SCAN+rVV10 elastic constants in VASP, 6 runs (121 to 122 atoms): 613 to 912 s each on 16 vCPUs (AMD EPYC, Intel Xeon).", "HSE06 levels in VASP, 4 runs (121 to 122 atoms): 68 to 95 s each on 16 vCPUs (AMD EPYC, Intel Xeon).", "r²SCAN optical spectrum in VASP, 4 runs (121 to 122 atoms): 328 to 491 s each on 16 vCPUs (AMD EPYC, Intel Xeon).", "r²SCAN response to a field in VASP, with no result, 2 runs: 67 to 86 s each on 16 vCPUs (AMD EPYC).", "r²SCAN+rVV10 force constants in VASP (121 atoms): 764 s on 16 vCPUs (AMD EPYC)."]}